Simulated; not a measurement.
{"material": "amorphous SiO₂/largely crystalline HfO₂ with an oxide layer of 75% Nb and 25% Mg", "family": "dipole layers between amorphous silica and largely crystalline hafnia", "design": {"dopant": "Mg", "codopant": "Nb", "share": 75}, "added_cations_1e14_per_cm2": {"Mg": 1.81, "Nb": 5.44}, "method": "Learned potentials made this structure. NEP89 quenched the two films, and PET-MAD relaxed them, and then, with every mass set to 25 u, melted the middle of the stack at 5000 K, held it at 3200 K for 4.5 ps, cooled it to 1400 K in 9 ps and then to 100 K, and relaxed it. r²SCAN at 500 eV (PAW, Γ point, dipole correction) then relaxed it for up to 12 steps, towards 0.12 eV/Å. Atoms tagged 0 stayed where the potentials put them, and those tagged 2 moved as one body. The undoped stacks' and crystalline oxides' values were calculated beforehand in the DFT code, with the same PAW files. A threshold shift is the vacuum step of a blank, which is the same stack with a layer of HfO₂, less this stack's.", "check_against_measurements": "This method missed its check: for six elements, differences between mean shifts were 0.32 V off, where 0.25 was allowed and predicting no change gives 0.44. That supports a large change's direction, and not its size. The other quantities are unchecked. No measured shift was compared for Nb.", "limits": "There is no silicon channel, gate metal or fixed charge, and the layer was put at the interface by hand. The potentials have no explicit long-range electrostatics. PET-MAD's energies favour large dipoles more than r²SCAN's do, so it probably exaggerates differences between layers. The slab's free faces can set its gap. The melt's height is fixed by an assumed volume for each oxide, which the added thickness mostly repeats.", "note": "This is one small glass. Its step scatters from glass to glass by 0.6 to 1.2 V, depending on the layer, so only the mean of many is a prediction. A state's shares are as the DFT code divides it among the atoms, and another division would give other shares.", "zero_of_the_shifts": "The blank only adds HfO₂ to HfO₂, which should shift nothing, yet its vacuum step lies 0.26 ± 0.05 V from that of the stack with no layer, for an unknown cause. So the zero of these shifts is unsure by about that much, and those from the blank were mostly more negative than the measured ones. This layer's mean shift is negative from the blank and positive from the stack with no layer, so the calculation doesn't show which way it moves a threshold.", "threshold_shift_of_all_cells_V": {"mean": -0.23, "standard_error": 0.07, "cells": 128, "mean_from_the_stack_with_no_layer": 0.035}, "r2SCAN": {"vacuum_step_hafnia_less_silica_eV": -1.951, "slab_gap_eV": 3.544, "highest_filled_state_shares": {"Si": 0.01, "O": 0.95, "Hf": 0.02, "Nb": 0.02, "Mg": 0.01}, "lowest_empty_state_shares": {"Si": 0.0, "O": 0.31, "Hf": 0.03, "Nb": 0.65, "Mg": 0.0}, "threshold_shift_V": -0.141, "largest_force_left_eV_per_angstrom": 0.323, "dopants": {"Mg": {"effective_coordination_number": 4.84, "oxygen_bond_angstrom": 2.059, "share_of_its_oxygens_on_Si": 0.0, "share_of_its_oxygens_on_Hf": 0.7}, "Nb": {"effective_coordination_number": 4.77, "oxygen_bond_angstrom": 1.94, "share_of_its_oxygens_on_Si": 0.0, "share_of_its_oxygens_on_Hf": 0.74}}, "Si_O_Si_bridges": 47, "oxygens_on_one_Si": 2, "O_O_bonds": 0}, "structure_from_the_learned_potentials": {"cell_angstrom": [10.5, 10.5, 30.0], "elements": "Si O Si Si Si O O O O Si O O Si O O O O O Si O O Si O O Si Si O Si O Si O O O O Si O O Si O Si O O O Si Si O Si Si Si O Si O O O Si O O O O O O O O Si O O O O O Si O O O Hf Hf Hf Hf Hf Hf O Hf O Hf O O O O O Hf Hf O O O O Hf O O O Hf O O O O O Hf O O O O Hf Hf Hf Hf O O O O O O O O Hf O Hf O O O Hf O O O O Hf O O O O Hf O Hf O O Hf O Nb O Nb O O O Nb O Nb Mg Nb O Nb O O O O O O Mg O O O O O", "tags": "1111011000111011111000110010011000100100011110010011110001100100001101111212212111112121222112222111121212112122121122111121122111221122222212221111111111111111111111111", "positions_angstrom": [[8.891, 8.846, 12.097], [8.757, 10.433, 12.317], [6.173, 7.666, 12.054], [2.324, 7.323, 9.77], [8.864, 7.868, 6.654], [10.312, 2.097, 12.028], [1.574, 6.244, 10.715], [5.533, 2.681, 6.992], [7.373, 4.471, 6.352], [2.384, 2.802, 9.208], [2.386, 9.493, 12.947], [9.324, 4.044, 10.63], [4.96, 4.974, 12.041], [10.433, 10.126, 8.883], [4.43, 10.271, 11.008], [8.757, 1.241, 10.062], [8.883, 8.386, 10.537], [3.254, 1.734, 10.006], [7.816, 7.513, 9.69], [9.747, 3.645, 5.703], [7.304, 3.575, 8.796], [9.928, 2.061, 6.083], [5.95, 6.141, 12.563], [10.325, 8.418, 12.636], [4.35, 5.27, 9.112], [6.373, 3.944, 7.502], [2.728, 8.521, 10.716], [0.784, 9.171, 7.871], [3.167, 4.187, 8.993], [1.872, 5.772, 12.26], [0.85, 4.507, 12.397], [6.188, 0.344, 5.973], [8.029, 0.079, 7.818], [1.421, 7.861, 8.556], [0.182, 3.5, 11.316], [2.064, 2.247, 7.744], [4.922, 0.519, 8.326], [6.156, 2.141, 12.088], [10.311, 8.581, 6.734], [8.949, 4.845, 6.485], [3.718, 6.763, 9.191], [1.721, 6.955, 13.362], [7.546, 8.179, 12.77], [8.514, 4.547, 9.347], [4.627, 0.908, 9.897], [1.906, 10.106, 7.187], [2.13, 1.106, 6.611], [8.92, 1.38, 11.662], [5.07, 1.144, 6.826], [5.334, 5.141, 7.843], [3.577, 9.22, 11.88], [4.808, 8.39, 12.615], [5.816, 1.802, 10.544], [7.889, 5.927, 9.882], [7.746, 10.481, 6.213], [3.649, 1.097, 6.027], [9.071, 6.394, 5.98], [5.172, 4.915, 10.445], [5.473, 3.547, 12.622], [9.815, 1.931, 7.712], [0.899, 1.515, 5.612], [5.661, 1.171, 13.263], [9.45, 4.824, 8.042], [9.256, 0.728, 8.651], [8.181, 7.773, 8.14], [7.981, 8.925, 5.773], [3.406, 5.246, 12.367], [7.749, 2.343, 12.202], [8.751, 1.072, 5.496], [1.181, 8.519, 13.533], [6.374, 7.862, 10.43], [1.1, 3.145, 10.058], [7.296, 9.919, 18.278], [7.086, 9.2, 24.075], [5.236, 7.708, 19.219], [8.836, 6.616, 22.976], [5.333, 1.364, 22.974], [3.708, 5.028, 20.384], [5.334, 6.614, 22.977], [5.275, 6.392, 20.883], [7.158, 5.186, 20.352], [1.905, 9.024, 17.548], [8.972, 7.752, 19.11], [1.74, 0.977, 16.648], [1.832, 10.495, 24.445], [8.889, 6.448, 20.863], [0.089, 5.207, 22.497], [3.308, 8.499, 19.809], [0.085, 9.203, 24.076], [1.834, 6.614, 22.981], [0.081, 10.457, 22.492], [0.182, 2.293, 14.7], [1.872, 6.031, 20.64], [3.582, 10.452, 22.49], [0.085, 3.95, 24.078], [7.085, 2.477, 22.686], [1.832, 2.801, 24.501], [1.866, 4.466, 15.484], [10.405, 4.9, 20.389], [3.828, 6.18, 18.695], [3.354, 3.193, 19.69], [8.836, 8.052, 24.503], [0.394, 8.396, 19.82], [5.334, 10.493, 24.446], [7.1, 0.289, 20.172], [0.085, 7.733, 22.686], [8.838, 1.166, 20.861], [3.763, 9.469, 15.21], [8.832, 10.493, 24.45], [3.76, 10.379, 20.429], [8.836, 1.365, 22.976], [3.585, 9.2, 24.074], [10.382, 10.317, 20.407], [1.834, 8.054, 24.504], [5.307, 1.21, 20.863], [2.001, 6.221, 17.041], [7.086, 10.45, 22.49], [3.584, 7.726, 22.688], [8.575, 9.245, 20.341], [10.434, 5.998, 18.586], [5.216, 4.164, 17.402], [1.704, 2.073, 18.717], [0.084, 2.485, 22.683], [5.192, 2.31, 14.838], [7.084, 6.769, 18.947], [7.085, 7.727, 22.687], [8.831, 5.243, 24.448], [1.889, 7.452, 18.753], [3.18, 1.922, 14.364], [1.844, 0.77, 20.738], [5.334, 2.801, 24.5], [3.58, 5.2, 22.494], [0.229, 9.89, 16.721], [8.646, 4.04, 19.966], [7.082, 5.201, 22.492], [3.583, 2.478, 22.687], [5.332, 5.242, 24.45], [3.583, 3.949, 24.078], [8.836, 2.801, 24.503], [1.832, 1.366, 22.972], [5.603, 3.984, 19.919], [5.335, 8.052, 24.501], [7.084, 3.949, 24.076], [1.834, 5.244, 24.457], [5.117, 8.48, 15.678], [5.626, 9.288, 20.334], [0.383, 5.002, 16.825], [7.121, 2.313, 15.615], [3.019, 3.145, 17.266], [6.582, 1.738, 18.572], [1.81, 2.47, 15.424], [0.728, 9.078, 14.961], [7.138, 0.555, 16.784], [9.045, 2.73, 15.662], [4.884, 2.673, 18.475], [4.658, 6.633, 15.814], [3.699, 5.04, 16.438], [6.689, 9.611, 15.584], [0.379, 3.236, 17.373], [5.029, 1.231, 16.558], [8.987, 0.717, 16.443], [9.45, 4.893, 15.78], [0.231, 0.589, 18.63], [3.385, 10.366, 16.991], [3.594, 0.919, 18.696], [4.86, 8.78, 17.499], [0.858, 3.293, 20.011], [4.41, 4.197, 14.985], [9.586, 8.43, 17.386]]}, "structure_after_r2SCAN": {"cell_angstrom": [10.5, 10.5, 30.0], "elements": "Si O Si Si Si O O O O Si O O Si O O O O O Si O O Si O O Si Si O Si O Si O O O O Si O O Si O Si O O O Si Si O Si Si Si O Si O O O Si O O O O O O O O Si O O O O O Si O O O Hf Hf Hf Hf Hf Hf O Hf O Hf O O O O O Hf Hf O O O O Hf O O O Hf O O O O O Hf O O O O Hf Hf Hf Hf O O O O O O O O Hf O Hf O O O Hf O O O O Hf O O O O Hf O Hf O O Hf O Nb O Nb O O O Nb O Nb Mg Nb O Nb O O O O O O Mg O O O O O", "tags": "1111011000111011111000110010011000100100011110010011110001100100001101111212212111112121222112222111121212112122121122111121122111221122222212221111111111111111111111111", "positions_angstrom": [[8.897, 8.775, 12.144], [8.712, 10.364, 12.319], [6.17, 7.612, 12.034], [2.285, 7.241, 9.751], [8.864, 7.868, 6.654], [10.298, 2.0, 12.073], [1.554, 6.052, 10.583], [5.533, 2.681, 6.992], [7.373, 4.471, 6.352], [2.384, 2.802, 9.208], [2.382, 9.312, 13.082], [9.318, 3.95, 10.622], [4.991, 4.895, 11.99], [10.433, 10.126, 8.883], [4.184, 10.199, 10.942], [8.758, 1.217, 10.074], [8.965, 8.303, 10.584], [3.34, 1.822, 10.012], [7.876, 7.483, 9.701], [9.747, 3.645, 5.703], [7.304, 3.575, 8.796], [9.928, 2.061, 6.083], [5.917, 6.09, 12.598], [10.283, 8.391, 12.831], [4.35, 5.27, 9.112], [6.373, 3.944, 7.502], [2.552, 8.352, 10.842], [0.784, 9.171, 7.871], [3.167, 4.187, 8.993], [1.885, 5.597, 12.124], [0.862, 4.366, 12.366], [6.188, 0.344, 5.973], [8.029, 0.079, 7.818], [1.421, 7.861, 8.556], [0.16, 3.375, 11.307], [2.064, 2.247, 7.744], [4.922, 0.519, 8.326], [6.161, 2.062, 12.222], [10.311, 8.581, 6.734], [8.949, 4.845, 6.485], [3.718, 6.763, 9.191], [1.705, 6.747, 13.22], [7.537, 8.104, 12.774], [8.53, 4.514, 9.35], [4.617, 0.86, 9.921], [1.906, 10.106, 7.187], [2.13, 1.106, 6.611], [8.888, 1.317, 11.68], [5.07, 1.144, 6.826], [5.334, 5.141, 7.843], [3.492, 9.108, 11.896], [4.792, 8.33, 12.485], [5.848, 1.572, 10.694], [7.955, 5.902, 9.91], [7.746, 10.481, 6.213], [3.649, 1.097, 6.027], [9.071, 6.394, 5.98], [5.233, 4.941, 10.404], [5.464, 3.483, 12.55], [9.815, 1.931, 7.712], [0.899, 1.515, 5.612], [5.791, 1.05, 13.414], [9.45, 4.824, 8.042], [9.256, 0.728, 8.651], [8.181, 7.773, 8.14], [7.981, 8.925, 5.773], [3.418, 5.105, 12.274], [7.76, 2.294, 12.27], [8.751, 1.072, 5.496], [1.215, 8.256, 13.587], [6.429, 7.825, 10.42], [1.072, 3.023, 10.048], [7.627, 8.454, 18.554], [7.367, 7.789, 24.323], [5.498, 6.304, 19.442], [9.117, 5.205, 23.224], [5.615, -0.047, 23.222], [3.967, 3.627, 20.608], [5.615, 5.202, 23.226], [5.538, 4.972, 21.118], [7.453, 3.818, 20.588], [2.18, 7.66, 17.758], [9.209, 6.41, 19.304], [2.027, -0.334, 17.021], [2.114, 9.084, 24.693], [9.153, 5.083, 21.102], [0.37, 3.796, 22.745], [3.583, 7.092, 20.036], [0.366, 7.792, 24.324], [2.115, 5.203, 23.229], [0.363, 9.046, 22.74], [0.495, 0.857, 14.897], [2.168, 4.665, 20.881], [3.864, 9.041, 22.738], [0.366, 2.539, 24.326], [7.367, 1.066, 22.934], [2.114, 1.39, 24.75], [2.018, 3.107, 15.743], [10.681, 3.559, 20.634], [4.124, 4.728, 18.896], [3.719, 1.755, 19.966], [9.117, 6.64, 24.751], [0.655, 7.019, 20.033], [5.615, 9.082, 24.695], [7.391, -1.151, 20.439], [0.367, 6.322, 22.934], [9.117, -0.243, 21.115], [4.057, 7.974, 15.406], [9.114, 9.082, 24.699], [4.052, 8.976, 20.673], [9.117, -0.046, 23.224], [3.866, 7.789, 24.322], [10.659, 8.915, 20.68], [2.116, 6.643, 24.752], [5.592, -0.207, 21.118], [2.225, 4.841, 17.295], [7.368, 9.039, 22.738], [3.865, 6.315, 22.937], [8.87, 7.832, 20.636], [10.656, 4.624, 18.822], [5.549, 2.491, 17.281], [2.005, 0.698, 19.021], [0.366, 1.074, 22.931], [5.474, 1.279, 15.352], [7.356, 5.386, 19.178], [7.367, 6.316, 22.935], [9.113, 3.832, 24.696], [2.138, 6.114, 18.966], [3.582, 0.53, 14.91], [2.134, -0.607, 20.994], [5.616, 1.39, 24.748], [3.862, 3.789, 22.742], [0.47, 8.624, 17.044], [8.939, 2.657, 20.255], [7.364, 3.79, 22.74], [3.865, 1.066, 22.935], [5.614, 3.831, 24.698], [3.865, 2.538, 24.326], [9.118, 1.39, 24.752], [2.113, -0.045, 23.22], [5.925, 2.669, 19.932], [5.616, 6.641, 24.749], [7.366, 2.538, 24.324], [2.116, 3.833, 24.705], [5.423, 7.052, 15.97], [5.894, 7.862, 20.586], [0.568, 3.594, 17.081], [7.424, 0.876, 15.88], [3.243, 1.861, 17.568], [6.885, 0.287, 18.863], [2.064, 1.103, 15.732], [0.931, 8.376, 15.152], [7.393, -0.838, 17.071], [9.332, 1.293, 15.853], [5.196, 1.239, 18.683], [5.004, 5.227, 16.253], [3.853, 3.69, 16.695], [6.975, 8.214, 15.884], [0.63, 1.834, 17.632], [5.349, -0.172, 16.889], [9.252, -0.604, 16.776], [9.638, 3.416, 16.051], [0.497, -0.759, 18.93], [3.668, 8.998, 17.172], [3.889, -0.481, 18.944], [5.125, 7.442, 17.772], [1.211, 1.998, 20.264], [4.442, 3.043, 15.105], [9.899, 7.047, 17.587]]}, "run_times": ["melt and quench of 2 cells with the learned potential PET-MAD, 64 runs (169 atoms): 3,470 to 7,090 s each on 4 vCPUs (AMD EPYC, Intel Xeon).", "r²SCAN relaxation, 128 runs (169 atoms): 114 to 1,054 s each on 16 vCPUs (AMD EPYC, Intel Xeon).", "HSE06 single point, 4 runs (169 atoms): 475 to 845 s each on 16 vCPUs (AMD EPYC, Intel Xeon)."]}